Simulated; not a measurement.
{"formula": "Ba2ScGeS5", "space_group": "Cmc2_1", "property": "plasma frequency and Fermi velocity", "method": {"name": "r²SCAN+rVV10", "program": "The DFT code and BoltzTraP2 26.3.1", "known_error": "In our tests on 28 metals, its plasma frequencies missed the measured ones by 13% in the median and were mostly too high, most of all in the magnets Fe and FeSn, at 1.7 and 2.6 times the measured."}, "notes": ["BoltzTraP2 interpolated the bands from 605 irreducible k-points. The sums over the Fermi surface are at 300 K, without spin–orbit coupling. The plasma frequency is Drude's, unscreened. All electrons are taken to have one mean free path λ, which isn't calculated. Correlations that make electrons heavier are left out."], "caution": "Some of these results are doubtful; see the notes after them.", "structure": {"cell": {"a": 4.225, "b": 17.455, "c": 12.343}, "sites": [["Ba", "4a", 0, 0.1204, 0], ["Ba", "4a", 0, 0.1299, 0.3663], ["Sc", "4a", 0, 0.2059, 0.6626], ["Ge", "4a", 0, 0.4424, 0.2452], ["S", "4a", 0, 0.048, 0.6663], ["S", "4a", 0, 0.2987, 0.0342], ["S", "4a", 0, 0.315, 0.3069], ["S", "4a", 0, 0.345, 0.6808], ["S", "4a", 0, 0.5, 0.4082]], "relaxed_in": "r²SCAN+rVV10", "starting_structure": "a calculated one from the Alexandria database"}, "values": {"plasma_frequency_eV": 2.26, "rms_fermi_velocity_1e5_m_per_s": 10.9, "resistivity_times_mean_free_path_1e-16_ohm_m2": 104, "lowest_plasma_frequency_eV": 0.07, "highest_plasma_frequency_eV": 3.91, "resistivity_times_mean_free_path_along_best_axis_1e-16_ohm_m2": 34.8, "resistivity_times_mean_free_path_along_worst_axis_1e-16_ohm_m2": null}, "ground_state": {"method": "r²SCAN+rVV10", "program": "dft", "energy_above_hull_meV_per_atom": 85, "magnetic_order": "none"}, "notes_on_the_results": {"notes": ["The plasma frequency is 3.91 eV along a, 0.20 along c and 0.07 along b, with a root mean square of 2.26. On their own k-mesh, these sums have 0.042 states per eV and atom at the Fermi level.", "The resistivity times λ is 34.8 × 10⁻¹⁶ Ω m² along a, 12000 along c and 85000 along b, with a harmonic mean of 104. A product of over 999 isn't given as a value, since it is only rough, and the k-mesh's noise can make it far too low.", "A plasma frequency under 0.2 eV may be mostly the k-mesh's noise.", "Its free electrons move almost only along one direction. Such a metal often opens a gap by a Peierls distortion, which needs a larger cell or less symmetry than the relaxation allows."]}, "run_times": {"this_property": ["r²SCAN+rVV10 single point with band energies, 7 runs (18 atoms, 120 k-points): from 19 s (bands at 48 k-points) to 57 s (bands at 605 k-points) on 16 vCPUs (AMD EPYC), summing to 5.1 min.", "BoltzTraP2, band interpolation and Boltzmann transport, 4 runs (18 atoms): from 3 s (4 bands, 48 irreducible k-points) to 4 s (4 bands, 605 irreducible k-points) on 4 vCPUs (AMD EPYC), summing to 14 s.", "Together these used 83 vCPU-minutes."]}}